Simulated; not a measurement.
{"formula": "Hg2F5", "space_group": "P-1", "property": "Bader charges", "method": {"name": "r²SCAN, with Bader's analysis of the density", "program": "our DFT code", "known_error": "In our tests on over 100 crystals, our DFT code's and VASP's mean charges of an element differed by 0.01 e in the median, and by about 0.3 e at most, in perchlorates, where our DFT code's match a calculation with all the electrons."}, "notes": ["Sites are numbered by element in the order of the structure's list, and are given only where an element's atoms differ by 0.05 e or more.", "A Bader charge is not an oxidation state: in a salt it's usually smaller, and in an alloy it also counts how the atoms share the space.", "Our own script averages the atoms' charges, and gives any maximum of the density on a bond between two like atoms of a non-metal or metalloid to those atoms.", "The values leave out spin–orbit coupling.", "The remaining notes are on the crystal's structure and ground state.", "r²SCAN can choose the wrong magnetic order, or give one to a crystal that really has none."], "caution": "The crystal's structure or ground state is in some doubt; see the notes after the results.", "values": {"mean_charges_e": {"Hg": 1.52, "F": -0.61}, "charges_of_unlike_sites_e": {"Hg1": 1.43, "Hg2": 1.62, "F1": -0.68, "F2": -0.6, "F3": -0.6, "F4": -0.58, "F5": -0.59}, "mean_basin_volumes_Å3": {"Hg": 15.9, "F": 13.2}}, "structure": {"cell": {"a": 5.197, "b": 5.767, "c": 6.965, "alpha": 80.15, "beta": 72.25, "gamma": 89.91}, "sites": [["Hg", "2i", 0.1159, 0.4118, 0.2166], ["Hg", "2i", 0.3486, 0.1086, 0.7411], ["F", "2i", 0.0487, 0.7504, 0.0089], ["F", "2i", 0.1342, 0.3275, 0.5723], ["F", "2i", 0.2689, 0.8378, 0.5984], ["F", "2i", 0.3478, 0.0805, 0.1774], ["F", "2i", 0.524, 0.5878, 0.1799]], "relaxed_in": "r²SCAN", "starting_structure": "a calculated one from the Alexandria database"}, "ground_state": {"method": "r²SCAN", "program": "our DFT code", "energy_above_hull_meV_per_atom": 14, "magnetic_order": "antiferromagnetic"}, "notes_on_the_results": {"notes": ["The remaining notes are on the crystal's structure and ground state.", "Where a spin is spread over several atoms, as here, the gap in r²SCAN was typically about half of HSE06's in our tests."]}, "run_times": {"this_property": ["Our DFT code, r²SCAN single point with Bader charges (28 atoms, 120 k-points, spin-polarised): 55 s on 16 vCPUs (AMD EPYC)."]}}